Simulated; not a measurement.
{"formula": "MgCdO2", "space_group": "R3m", "property": "point defect", "of": {"defect": "interstitial H"}, "method": {"name": "r²SCAN supercell at one k-point, searched from several starting structures in PBEsol, corrected for its size, and set against HSE06's band edges", "program": "VASP 6.6.1, with our DFT code for the band edges and the permittivity, and pydefect 0.10.1 for the correction", "known_error": "Hydrogen's levels were 0.07 eV from measured ones on average in eight semiconductors; formation energies were 0.5 eV off for Schottky and Frenkel pairs, nearly all in halides, and a like calculation of neutral oxygen vacancies was 0.8 eV off."}, "notes": ["Charges from +1 to −1 were calculated, in a supercell of 64 atoms whose images lie 9.6 Å apart. There, at one mean-value k-point, away from Γ, VASP relaxed twelve defect structures with PBEsol, and then, with r²SCAN, the best at each charge that the defect held. A relaxation stops, often at its first step in the second functional, once it is predicted to gain under 4 meV more in the first or 8 meV in the second, and that gain is counted. One that runs out of steps may have up to 50 meV left. The size correction (after Kumagai and Oba) uses a static permittivity of 7.1 to 8.0 by axis.", "Only its likeliest places were calculated, so a lower one may have been missed. Only the nearest neighbours are listed, so longer bonds may be left out.", "The remaining notes are on the crystal's structure and ground state.", "The gap of an oxide of Zn, Cd, In or tetravalent Sn in r²SCAN is often half the real one."], "caution": "Some of these results are doubtful; see the notes after them.", "values": {"host_band_gap_eV": 2.17, "stable_charges": [1, 0], "transition_levels": [{"charges": "+1/0", "above_valence_band_eV": 2.12, "below_conduction_band_eV": 0.06, "kind": "shallow donor"}], "formation_energy_with_fermi_level_at_valence_band_top_eV": {"+1": -1.27, "0": 0.84}, "formation_energy_with_fermi_level_in_mid_gap_eV": -0.18, "growth_for_these_energies": {"favours_the_defect": "most", "chemical_potentials_from_elements_at_0_K_eV": {"H": -0.71}, "in_equilibrium_with": ["H₂ gas at 1000 K and 1 bar"]}}, "structure": {"cell": {"a": 3.37, "c": 17.02}, "sites": [["Mg", "3a", 0, 0, 0], ["Cd", "3a", 0, 0, 0.4965], ["O", "3a", 0, 0, 0.3676], ["O", "3a", 0, 0, 0.8858]], "relaxed_in": "r²SCAN", "starting_structure": "a calculated one from the Alexandria database"}, "ground_state": {"method": "r²SCAN", "program": "our DFT code", "energy_above_hull_meV_per_atom": 153, "magnetic_order": "none"}, "notes_on_the_results": {"notes": ["Aligned by the mean electrostatic potential, HSE06's valence-band top lies 0.71 eV below r²SCAN's, and its conduction-band bottom 0.26 eV above r²SCAN's, whose gap is 1.20 eV with the supercell's settings. Unless it is said below, a deep level stays put while those edges move, so its depth changes by that edge's shift.", "The level (+1/0) is shallow: no deeper state of its electron was found by a search that began in PBEsol, and a hydrogen-like model with a calculated band mass of 0.26 free-electron masses binds it by roughly 0.059 eV.", "At a charge of +1, it has 1 O at 0.99 Å.", "With the Fermi level at the valence-band top, the formation energy is 4.48 eV at a charge of −1. By these runs that charge is never stable, and in a larger cell the defect may not keep it.", "H₂ is taken as no richer than at 1000 K and 1 bar, and all else is at 0 K. Steam and hydrogen's other gaseous compounds are counted only as solids at 0 K, so in a crystal that hydrogen reduces easily the true formation energy is higher. With the Fermi level less than 1.27 eV above the valence-band top its energy is below zero, so it would form until it had pushed the Fermi level back.", "The remaining notes are on the crystal's structure and ground state.", "Another structure of this formula, one from OQMD in space group R-3m, lies 95 meV per atom below the crystal."]}, "run_times": {"this_property": ["Our DFT code, r²SCAN single point (4 atoms, 196 k-points): 5 s on 4 vCPUs (Intel Xeon).", "Our DFT code, HSE06 single point (4 atoms, 256 k-points): 11 s on 16 vCPUs (Intel Xeon).", "Our DFT code, r²SCAN single point with band energies (4 atoms, 432 k-points, bands at 4 k-points): 5 s on 4 vCPUs (Intel Xeon).", "Our DFT code, r²SCAN DFPT Γ-point phonons, permittivity and Born charges with their ground state (4 atoms, 500 k-points, further k-points of its own for the field's response): 18 s on 16 vCPUs (Intel Xeon).", "pydefect, finite-size charge corrections, 12 runs: 2 to 4 s each on 4 vCPUs, summing to 36 s.", "Its runs, timed or not, include those on the perfect crystal, and any on an element, but not those behind its hull of competing phases."]}}